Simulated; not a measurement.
{"formula": "K4Ce3PaS8", "space_group": "R-3m", "property": "electric field gradients and quadrupole couplings", "method": {"name": "r²SCAN+rVV10", "program": "dft", "known_error": "In our tests on 74 crystals, none a known magnet or with a U, 83 quadrupole couplings lay typically 10% from the measured ones, but small ones can be far off, and in four salts with nearly degenerate d orbitals Fe's Mössbauer splittings were mostly 1.6 to 3 times too large."}, "notes": ["The gradients are for atoms at rest. Vzz is the tensor's principal value of largest size. A coupling is the size of eQVzz/h, for the isotope's tabulated quadrupole moment Q (Stone, IAEA, INDC(NDS)-0833, 2021). A site's number counts its element's sites in the structure's order.", "Spin–orbit coupling is left out, which can move the gradients at and beside Ce and Pa. In our tests it moved some heavy elements' by next to nothing, and Bi's in Bi₂Se₃ by over half.", "The gradients are those of the magnetic state, whose order, uneven filling of the orbitals or slight distortion can give a site a gradient or an asymmetry that the structure's symmetry forbids. Where it makes a site's atoms differ, the largest is given. An NQR line leaves out the hyperfine field of that order, which would split it.", "The remaining notes are on the crystal's structure and ground state.", "Few compounds of Pa have been made, so a missing competing phase is likelier than usual.", "r²SCAN leaves the 4f electron of trivalent Ce at the Fermi level, which can make an insulator a metal. A partly filled 4f shell has several states in r²SCAN, and a calculation can end in one that is up to 0.1 eV per atom above the lowest.", "A partly filled 5f shell has several states in r²SCAN, and a calculation can end in one that is up to 0.1 eV per atom above the lowest, with another gap and another ranking of the magnetic orders.", "r²SCAN puts the filled 5f levels of protactinium too high and the empty ones too low, which can close a gap, and then makes its magnetic order unreliable.", "r²SCAN+rVV10 can give a metal moments that are too large, or that the real one lacks, and can choose the wrong order."], "caution": "Some of these results are doubtful; see the notes after them.", "structure": {"cell": {"a": 8.348, "c": 21.87}, "sites": [["K", "3a", 0, 0, 0], ["K", "9e", 0.5, 0, 0], ["Ce", "9d", 0.5, 0, 0.5], ["Pa", "3b", 0, 0, 0.5], ["S", "6c", 0, 0, 0.2378], ["S", "18h", 0.1618, 0.8382, 0.5702]], "relaxed_in": "r²SCAN+rVV10", "starting_structure": "a calculated one from the Alexandria database"}, "values": {"sites": {"K1": {"Vzz_1e21_V_per_m2": -1.25, "asymmetry": 0.0, "Vzz_axis": "along c", "isotope": "39K", "quadrupole_coupling_size_MHz": 1.83, "highest_NQR_line_MHz": 0.913}, "K2": {"Vzz_1e21_V_per_m2": -1.4, "asymmetry": 0.26, "Vzz_axis": "along c", "isotope": "39K", "quadrupole_coupling_size_MHz": 2.04, "highest_NQR_line_MHz": 1.03}, "Ce": {"Vzz_1e21_V_per_m2": null}, "Pa": {"Vzz_1e21_V_per_m2": null}, "S1": {"Vzz_1e21_V_per_m2": 0.43, "asymmetry": 0.0, "isotope": "33S", "quadrupole_coupling_size_MHz": 0.716, "highest_NQR_line_MHz": 0.358}, "S2": {"Vzz_1e21_V_per_m2": null}}}, "ground_state": {"method": "r²SCAN+rVV10", "program": "dft", "energy_above_hull_meV_per_atom": 28, "magnetic_order": "ferromagnetic"}, "notes_on_the_results": {"notes": ["In 10²¹ V/m², Vzz comes out as +4.77 (asymmetry 0.25) at Ce and −2.66 (asymmetry 0.00) at Pa. That isn't given as a value, since the f shell may be partly filled, and this calculation can't be relied on for which of its orbitals are filled.", "In 10²¹ V/m², Vzz comes out as −0.28 (asymmetry 0.94) at S2. That isn't given as a value, since it changes much with the k-points.", "At K1, a coarser mesh of k-points changes the gradient by 5%.", "At K2, a coarser mesh of k-points changes the gradient by 7%.", "At S1, a coarser mesh of k-points may change the gradient by up to a quarter, or by 0.04 × 10²¹ V/m² where it is small.", "Where the asymmetry is near 1, Vzz's sign and axis say little.", "The remaining notes are on the crystal's structure and ground state.", "The ground state's moments on protactinium are the spins alone, without the orbital moments that spin–orbit coupling brings. The real moments on protactinium, and their order, may be quite different, or they may vanish."]}, "run_times": {"this_property": ["r²SCAN+rVV10 single point with electric field gradients, 2 runs (16 atoms, spin-polarised): 3.2 min (6×6×6 k-mesh) and 3.9 min (448 k-points) on 16 vCPUs (Intel Xeon)."]}}